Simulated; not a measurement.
{"formula": "K4Si23", "space_group": "Pm-3n", "property": "the elastic constants, and the bulk, shear and Young's moduli, in a hybrid", "method": {"name": "small strains in a hybrid, starting from the crystal as relaxed in r²SCANh", "program": "dft", "run_in": "r²SCANh", "as_run": ["The DFT code strained the relaxed crystal in r²SCANh. Its stresses are corrected for a coarse k-mesh by runs of r²SCAN. r²SCAN has next to no gap there, so a second coarse mesh checks that correction. With unscreened exchange a metal's shear constants may be further off."], "in_general": "The crystal is strained slightly along each independent direction, in the hybrid that relaxed it and its own magnetic order. Each cell's atoms are relaxed on a coarse k-mesh, and r²SCAN's change of stress on a fine one corrects for that, except in a magnetic or correlated insulator, or where a strain nearly closes r²SCAN's gap. The moduli are Hill's means at 0 K. The DFT code relaxes the crystal and each strained cell's atoms, and gives the stresses. Our own scripts combine them and fit the constants.", "caveats": ["Those differ slightly, which adds to the error of any difference between the runs, and can by itself fail a check."]}, "caution": "Some of these results are doubtful; see the notes after them.", "values": {"bulk_modulus_in_GPa": 81, "shear_modulus_in_GPa": 59, "Young's_modulus_in_GPa": 143}, "structure": {"cell": {"a": 10.278}, "sites": [["K", "2a", 0, 0, 0], ["K", "6c", 0.25, 0, 0.5], ["Si", "6d", 0.25, 0.5, 0], ["Si", "16i", 0.1849, 0.1849, 0.1849], ["Si", "24k", 0, 0.1185, 0.3066]], "relaxed_in": "r²SCANh", "starting_structure": "a calculated one from the Materials Project"}, "notes_on_the_results": {"notes": ["The DFT code strained the relaxed crystal in r²SCANh. Its stresses are corrected for a coarse k-mesh by runs of r²SCAN. r²SCAN has next to no gap there, so a second coarse mesh checks that correction. With unscreened exchange a metal's shear constants may be further off.", "Elastic constants in GPa (atoms relaxed under strains of about 2%): C₁₁ = 148, C₁₂ = 48.1, C₄₄ = 66.3.", "A polycrystal, by Hill's mean: bulk modulus 81.4 GPa, shear modulus 59.2 GPa, Young's modulus 143 GPa, Poisson's ratio 0.21.", "With 8 k-points on the coarse mesh in place of 4, the bulk and shear moduli are 82.0 and 60.1 GPa, and single strains' stiffnesses move by up to 4%.", "Held at r²SCANh's lattice and not its own, and with its atoms relaxed, r²SCAN gives a bulk modulus of 82.1 GPa and a shear modulus of 58.7 GPa."], "on_the_method": {"caveats": ["With 8 k-points on the coarse mesh in place of 4, the bulk and shear moduli are 82.0 and 60.1 GPa, and single strains' stiffnesses move by up to 4%."]}}, "run_times": {"this_calculation": ["r²SCAN relaxation in a fixed cell for the elastic constants, 3 runs (54 atoms, 6×6×6 k-mesh): from 93 s (3 steps) to 5.4 min (5 steps) on 16 vCPUs, summing to 10 min.", "r²SCANh relaxation in a fixed cell for the elastic constants, 2 runs (54 atoms, 4 k-points, 5 steps): 11 to 15 min each on 16 vCPUs (Intel Xeon).", "r²SCAN single point for the elastic constants, 4 runs (54 atoms): from 17 s (4 k-points) to 26 s (2×2×2 k-mesh) on 4 vCPUs (Intel Xeon), summing to 86 s.", "r²SCAN single point for the elastic constants, 2 runs (54 atoms, 6×6×6 k-mesh): 56 s to 3.3 min each on 16 vCPUs (Intel Xeon).", "r²SCANh single point for the elastic constants, 2 runs (54 atoms, 2×2×2 k-mesh): 2.1 to 3.9 min each on 32 vCPUs (AMD EPYC).", "Together these used 14 vCPU-hours."]}}